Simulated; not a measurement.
{"property": "hyperfine couplings of a paramagnetic defect, as ESR and ENDOR would see them", "host": "anatase TiO₂", "formula": "TiO2", "defect": "N on a site of O next to N on a site of O", "symbol": "N_O–N_O", "charge": -1, "spin_S": "1/2", "method": "Every coupling is calculated by DFT, and not measured, in the plane-wave PAW program VASP 6.6.1 (a patched build), with the tensors as in Szász, Hornos, Marsman and Gali (Phys. Rev. B 88, 075202). Each is under its method's name: the screened hybrid HSE06; DD-PBE0, an unscreened hybrid with a share of 1/ε∞ = 0.166 of exact exchange (with ε∞ from r²SCAN in our DFT code); the meta-GGA r²SCAN; or the GGA PBEsol. With less exact exchange a trapped carrier tends to spread further. The cell has 162 sites, on r²SCAN's lattice from our DFT code, with the Γ point alone, a cutoff of 400 eV and the PAW files N, O and Ti_sv. The starting structure and the spin came from an earlier search over sites, shapes and spins, in r²SCAN and HSE06 in our DFT code. HSE06 relaxed it at that spin, aiming at forces under 0.05 eV/Å. Each method was then made self-consistent at that one structure and spin, from HSE06's orbitals. The contact term includes VASP's perturbative term for the core's polarisation at N, O and Ti, which VASP finds with a GGA's potential in every method. The calculation is scalar-relativistic, with no spin–orbit coupling, and so has no g shift and no orbital term. It has no vibrations either. Nuclear spins, moments and abundances are from EasySpin's table, after Stone (IAEA INDC(NDS)-0658 and 0650).", "lab_check": "For nuclei other than transition-metal guests' own, the method passed its check against 73 measured couplings of 45 centres: HSE06's median error in a coupling's size was 7%, with 65 within 30%. DD-PBE0's was 7%, r²SCAN's 10% and PBEsol's 19%. HSE06's median error in 16 measured quadrupole couplings' sizes was 8%, and 58 of 71 centres had the point group of their source's model. Signs weren't checked, and many of the measured values were read from abstracts or from others' tables. Another 8 measured centres have no finished calculation.", "known_error": "In tests in HSE06 on a few centres, the largest coupling of the atom with the most spin changed by up to 7% in a cell twice as large (5 centres, in SiC, AlN, Si₃N₄ and HfO₂), by up to 3% with a higher cutoff and finer grids (9 centres), and by under 1% when relaxed further (10). In the first two of those tests, weaker couplings changed by up to 11% and 6%. All of those were at the Γ point. For five more centres in smaller cells of InGaZnO₄, In₂O₃ and ZnO, three of them at a mean-value point, the higher cutoff and finer grids changed none by over 4%. In narrower gaps the spin reaches further, and the errors are larger: for Se⁺ in Si, in PBEsol, 512 sites on a mesh changed the nearest Si's coupling by about 20%, and a weaker one by over a factor of two. Each PAW file was tested on a few small radicals or free ions, against all-electron X2C in PySCF in the same functional, with the coupling's operator by our own code. Each isotope below has VASP's error in a for the worst test with s-like spin, and for the worst with pure p or d spin, whose a comes from polarisation alone, where there was such a test. Those errors are percentages of the all-electron HSE06 value, and a positive one lies on the side away from zero. With p or d spin, much of r²SCAN's and PBEsol's difference from HSE06 in a is this error in the core's treatment, so b and the atoms' spins compare the functionals more fairly. The field gradients weren't tested in that way. Quadrupole couplings of B, Zn, Ga, Ge and In may be somewhat off. Searching 61 defects again, with three times the random moves, found a lower state at 7 of their 183 stable charges (4%).", "definitions": "Couplings are for H = S·A·I, with the state's whole spin S, and include the sign of the isotope's magnetic moment. The isotropic part a is the contact term. The axial part b is half of the dipolar principal value of largest size, so an axial tensor has a + 2b along its axis and a − b across it. At g = 2, 28.0 MHz splits a line by 1 mT. Vzz is the electric field gradient's principal value of largest size, and η is |Vxx − Vyy|/|Vzz|. In the methods other than HSE06, b and Vzz are from the principal values whose axes lie nearest to HSE06's. An atom's spin is the net spin, in electrons, of all the space that is nearer to it than to any other atom, so a vacancy's is shared among its neighbours. The parts by angular momentum are those within its PAW sphere, which misses much of a diffuse orbital and can take in some of a neighbour's. Places are in Å from the defect's middle. They and the axes are in the Cartesian frame of the primitive cell below. A small v is a vacancy.", "notes": ["In the search this charge was never the lowest, at any Fermi level in the gap, so it would be seen only out of equilibrium, as after light or irradiation."], "structure_in_HSE06": {"in_words": "One N lies on a 3-fold site of O, with 3 Ti at 1.87 to 1.92 Å. One N lies on a 3-fold site of O, with 3 Ti at 1.96 to 2.05 Å and 2 O at 2.53 to 2.54 Å. Those two atoms are 2.70 Å apart.", "atoms_as_element_x_y_z_spin": ["N -0.91 0.93 0.36 0.11", "N 0.91 -0.93 -0.36 0.78", "Ti -1.02 -0.90 0.00 -0.05", "Ti -0.96 2.79 -0.03 0.01", "Ti -0.96 0.94 2.28 0.01", "Ti 2.84 -0.94 -0.01 -0.01", "Ti 0.90 -0.94 -2.41 0.01", "O -0.99 2.86 1.96 0.00", "O -1.05 -0.98 1.99 0.00", "O 2.82 -0.95 -2.01 0.01", "O -1.00 -0.96 -2.03 0.01"]}, "spin_on_all_atoms_by_element": {"HSE06": {"N": 0.89, "O": 0.15, "Ti": -0.04}, "DD-PBE0": {"N": 0.86, "O": 0.17, "Ti": -0.03}, "r²SCAN": {"N": 0.86, "O": 0.17, "Ti": -0.04}, "PBEsol": {"N": 0.77, "O": 0.22, "Ti": 0.01}}, "isotopes": {"¹⁴N": {"I": "1", "γ/2π_MHz/T": 3.078, "Q_barn": 0.02044, "natural_abundance_percent": 99.632, "tests_on_radicals": {"with s-like spin": {"all_electron_a_in_HSE06_MHz": 127, "VASP's_error_percent": {"HSE06": 2, "r²SCAN": 13, "PBEsol": 5}}, "with pure p spin": {"all_electron_a_in_HSE06_MHz": 26.2, "VASP's_error_percent": {"HSE06": 6, "r²SCAN": 67, "PBEsol": 22}}, "VASP's_error_in_b_in_HSE06_percent": 3}}, "¹⁷O": {"I": "5/2", "γ/2π_MHz/T": -5.774, "Q_barn": -0.0256, "natural_abundance_percent": 0.038, "tests_on_radicals": {"with s-like spin": {"all_electron_a_in_HSE06_MHz": -275, "VASP's_error_percent": {"HSE06": 3, "r²SCAN": 15, "PBEsol": 6}}, "with pure p spin": {"all_electron_a_in_HSE06_MHz": -58.8, "VASP's_error_percent": {"HSE06": 5, "r²SCAN": 69, "PBEsol": 19}}, "VASP's_error_in_b_in_HSE06_percent": 2}}, "⁴⁷Ti": {"I": "5/2", "γ/2π_MHz/T": -2.404, "Q_barn": 0.302, "natural_abundance_percent": 7.44, "tests_on_radicals": {"with pure d spin": {"all_electron_a_in_HSE06_MHz": 54.8, "VASP's_error_percent": {"HSE06": 21, "r²SCAN": -7}}, "with s-like spin": {"all_electron_a_in_HSE06_MHz": -40.1, "VASP's_error_percent": {"HSE06": -18, "r²SCAN": 28, "PBEsol": -20}}, "VASP's_error_in_b_in_HSE06_percent": 6}}}, "about_the_shells": "No symmetry was imposed on the runs. The approximate point group has those of the crystal's operations that keep the nearby atoms within 0.07 Å (0.2 Å in a flexible network, if its bonds match), and the main spins and their couplings within 15%, in HSE06 or on a mesh if one was run. Spins and tensors are averaged over it, since the supercell and its k-point often have less symmetry than the defect. Where they split like nuclei by more than that, the group found is too low. A shell is the nuclei of one element that lie about as far from the defect's middle and whose principal values match within about 5% of the largest, by symmetry or by chance. Its values are their mean, and its place, neighbours and axis are those of one of them. Only the defect's own atoms, those with the most spin and the most strongly coupled are given, and none that lies nearly as close to the defect's image in the next cell. The values are for one frozen structure, whose spin can be gathered on fewer atoms than ESR finds. A real centre that hops or tunnels between like distortions shows their average, and one on another of the host's sites may differ.", "approximate_point_group": "C1", "shells": [{"nucleus": "¹⁴N", "count": 1, "role": "the defect's own and the one with the most spin in HSE06", "place_Å": "0.91 -0.93 -0.36", "neighbours": "3 Ti at 1.96 to 2.05 Å", "spin_on_each_atom": {"HSE06": 0.781, "DD-PBE0": 0.743, "r²SCAN": 0.74, "PBEsol": 0.618}, "spin_in_its_sphere_in_HSE06": {"s": 0.017, "p": 0.494}, "isotropic_a_MHz": {"HSE06": 19.9, "DD-PBE0": 16.9, "r²SCAN": 40.2, "PBEsol": 12.4}, "core's_part_of_a_in_HSE06_MHz": -35.9, "axial_b_MHz": {"HSE06": 33.9, "DD-PBE0": 32.6, "r²SCAN": 32.9, "PBEsol": 26.7}, "principal_values_in_HSE06_MHz": [87.6, -14.2, -13.7], "axis_of_b_in_HSE06": "-0.02 1.00 0.06", "quadrupole_coupling_eQVzz/h_MHz": {"HSE06": 5.62, "DD-PBE0": 5.51, "r²SCAN": 5.42, "PBEsol": 4.98}, "η_in_HSE06": 0.02}, {"nucleus": "¹⁴N", "count": 1, "role": "the defect's own", "place_Å": "-0.91 0.93 0.36", "from_the_nearest_atom_with_the_most_spin_Å": 2.7, "neighbours": "3 Ti at 1.87 to 1.92 Å", "spin_on_each_atom": {"HSE06": 0.109, "DD-PBE0": 0.12, "r²SCAN": 0.124, "PBEsol": 0.153}, "spin_in_its_sphere_in_HSE06": {"s": 0.004, "p": 0.074}, "isotropic_a_MHz": {"HSE06": 9.19, "DD-PBE0": 8.55, "r²SCAN": 12.3, "PBEsol": 7.64}, "core's_part_of_a_in_HSE06_MHz": -5.45, "axial_b_MHz": {"HSE06": 5.23, "DD-PBE0": 5.69, "r²SCAN": 5.9, "PBEsol": 6.91}, "principal_values_in_HSE06_MHz": [19.7, 3.99, 3.92], "axis_of_b_in_HSE06": "0.94 -0.21 -0.26", "quadrupole_coupling_eQVzz/h_MHz": {"HSE06": 1.79, "DD-PBE0": 1.91, "r²SCAN": 1.93, "PBEsol": 2.27}, "η_in_HSE06": 0.08}, {"nucleus": "¹⁷O", "count": 1, "place_Å": "2.78 0.94 0.38", "from_the_nearest_atom_with_the_most_spin_Å": 2.75, "neighbours": "3 Ti at 1.92 to 2.00 Å", "spin_on_each_atom": {"HSE06": 0.034, "DD-PBE0": 0.037, "r²SCAN": 0.038, "PBEsol": 0.043}, "spin_in_its_sphere_in_HSE06": {"s": 0.001, "p": 0.029}, "isotropic_a_MHz": {"HSE06": -9.24, "DD-PBE0": -8.53, "r²SCAN": -11.1, "PBEsol": -6.96}, "core's_part_of_a_in_HSE06_MHz": 4.83, "axial_b_MHz": {"HSE06": -5.8, "DD-PBE0": -6.13, "r²SCAN": -6.35, "PBEsol": -6.79}, "principal_values_in_HSE06_MHz": [-20.8, -3.55, -3.34], "axis_of_b_in_HSE06": "0.92 0.27 0.27", "quadrupole_coupling_eQVzz/h_MHz": {"HSE06": -1.02, "DD-PBE0": -0.92, "r²SCAN": -0.78, "PBEsol": -0.7}, "η_in_HSE06": 0.65}, {"nucleus": "¹⁷O", "count": 1, "place_Å": "2.78 -2.83 0.38", "from_the_nearest_atom_with_the_most_spin_Å": 2.76, "neighbours": "3 Ti at 1.93 to 1.99 Å", "spin_on_each_atom": {"HSE06": 0.031, "DD-PBE0": 0.033, "r²SCAN": 0.034, "PBEsol": 0.038}, "spin_in_its_sphere_in_HSE06": {"s": 0.001, "p": 0.025}, "isotropic_a_MHz": {"HSE06": -9.05, "DD-PBE0": -8.34, "r²SCAN": -10.7, "PBEsol": -6.71}, "core's_part_of_a_in_HSE06_MHz": 4.21, "axial_b_MHz": {"HSE06": -5.12, "DD-PBE0": -5.35, "r²SCAN": -5.63, "PBEsol": -5.81}, "principal_values_in_HSE06_MHz": [-19.3, -4.02, -3.84], "axis_of_b_in_HSE06": "0.91 -0.30 0.27", "quadrupole_coupling_eQVzz/h_MHz": {"HSE06": -1.07, "DD-PBE0": -0.97, "r²SCAN": -0.83, "PBEsol": -0.75}, "η_in_HSE06": 0.61}, {"nucleus": "¹⁷O", "count": 1, "place_Å": "-0.96 -2.88 0.40", "from_the_nearest_atom_with_the_most_spin_Å": 2.8, "neighbours": "3 Ti at 1.89 to 2.02 Å", "spin_on_each_atom": {"HSE06": 0.02, "DD-PBE0": 0.021, "r²SCAN": 0.022, "PBEsol": 0.023}, "spin_in_its_sphere_in_HSE06": {"s": 0.001, "p": 0.017}, "isotropic_a_MHz": {"HSE06": -9.07, "DD-PBE0": -8.54, "r²SCAN": -9.83, "PBEsol": -7.16}, "core's_part_of_a_in_HSE06_MHz": 2.69, "axial_b_MHz": {"HSE06": -3.47, "DD-PBE0": -3.55, "r²SCAN": -3.78, "PBEsol": -3.65}, "principal_values_in_HSE06_MHz": [-16.0, -5.62, -5.6], "axis_of_b_in_HSE06": "0.81 0.47 -0.34", "quadrupole_coupling_eQVzz/h_MHz": {"HSE06": -0.96, "DD-PBE0": -0.9, "r²SCAN": -0.76, "PBEsol": -0.77}, "η_in_HSE06": 0.54}, {"nucleus": "¹⁷O", "count": 1, "place_Å": "2.82 -0.95 -2.01", "from_the_nearest_atom_with_the_most_spin_Å": 2.53, "neighbours": "3 Ti at 1.92 to 2.00 Å", "spin_on_each_atom": {"HSE06": 0.014, "DD-PBE0": 0.015, "r²SCAN": 0.015, "PBEsol": 0.018}, "spin_in_its_sphere_in_HSE06": {"p": 0.012}, "isotropic_a_MHz": {"HSE06": -1.68, "DD-PBE0": -1.4, "r²SCAN": -2.19, "PBEsol": -0.8}, "core's_part_of_a_in_HSE06_MHz": 2.07, "axial_b_MHz": {"HSE06": -2.18, "DD-PBE0": -2.35, "r²SCAN": -2.37, "PBEsol": -2.69}, "principal_values_in_HSE06_MHz": [-6.04, 1.32, -0.31], "axis_of_b_in_HSE06": "0.09 0.99 -0.13", "quadrupole_coupling_eQVzz/h_MHz": {"HSE06": -1.2, "DD-PBE0": -1.08, "r²SCAN": -0.92, "PBEsol": -0.75}, "η_in_HSE06": 0.52}, {"nucleus": "⁴⁷Ti", "count": 1, "place_Å": "2.84 -0.94 -0.01", "from_the_nearest_atom_with_the_most_spin_Å": 1.97, "neighbours": "5 O at 1.92 to 2.00 Å and 1 N at 1.97 Å", "spin_on_each_atom": {"HSE06": -0.014, "DD-PBE0": -0.013, "r²SCAN": -0.017, "PBEsol": -0.009}, "spin_in_its_sphere_in_HSE06": {"s": -0.001, "p": -0.002, "d": -0.017}, "isotropic_a_MHz": {"HSE06": 4.01, "DD-PBE0": 3.6, "r²SCAN": 5.91, "PBEsol": 2.77}, "core's_part_of_a_in_HSE06_MHz": -1.14, "axial_b_MHz": {"HSE06": 0.25, "DD-PBE0": 0.24, "r²SCAN": 0.21, "PBEsol": 0.27}, "principal_values_in_HSE06_MHz": [4.51, 3.94, 3.6], "axis_of_b_in_HSE06": "-0.63 -0.03 0.78", "quadrupole_coupling_eQVzz/h_MHz": {"HSE06": -14.2, "DD-PBE0": -14.2, "r²SCAN": -13.9, "PBEsol": -14.6}, "η_in_HSE06": 0.95}, {"nucleus": "⁴⁷Ti", "count": 1, "place_Å": "-1.02 -0.90 0.00", "from_the_nearest_atom_with_the_most_spin_Å": 1.96, "neighbours": "2 N at 1.87 to 1.96 Å and 4 O at 1.96 to 2.04 Å", "spin_on_each_atom": {"HSE06": -0.047, "DD-PBE0": -0.045, "r²SCAN": -0.046, "PBEsol": -0.036}, "spin_in_its_sphere_in_HSE06": {"s": -0.002, "p": -0.003, "d": -0.049}, "isotropic_a_MHz": {"HSE06": 3.12, "DD-PBE0": 2.78, "r²SCAN": 6.57, "PBEsol": 2.22}, "core's_part_of_a_in_HSE06_MHz": -2.9, "axial_b_MHz": {"HSE06": -0.37, "DD-PBE0": -0.34, "r²SCAN": -0.35, "PBEsol": -0.17}, "principal_values_in_HSE06_MHz": [3.61, 3.37, 2.37], "axis_of_b_in_HSE06": "-0.03 -0.12 0.99", "quadrupole_coupling_eQVzz/h_MHz": {"HSE06": 25.7, "DD-PBE0": 25.5, "r²SCAN": 24.9, "PBEsol": 25.0}, "η_in_HSE06": 0.48}], "agreement_between_methods": {"about": "Each is against HSE06. The overlap is 1 − Σ|s − s′|/Σ(|s| + |s′|) over all atoms, and is 1 where their spins are the same. The counts and the mean are over the shells above that have a principal value of 5 MHz or more in HSE06, and the mean is of the changes' sizes, in the principal value whose axis lies nearest to that of HSE06's largest.", "DD-PBE0": {"overlap_of_the_atoms'_spins": 0.97, "shells_with_the_same_sign_of_a": "6 of 6", "same_strongest_shell": true, "mean_change_in_the_largest_principal_value_percent": 2}, "r²SCAN": {"overlap_of_the_atoms'_spins": 0.96, "shells_with_the_same_sign_of_a": "6 of 6", "same_strongest_shell": true, "mean_change_in_the_largest_principal_value_percent": 16}, "PBEsol": {"overlap_of_the_atoms'_spins": 0.85, "shells_with_the_same_sign_of_a": "6 of 6", "same_strongest_shell": true, "mean_change_in_the_largest_principal_value_percent": 9}}, "host_crystal": {"space_group": "I4_1/amd", "primitive_cell_Å": ["-3.7775 0.0000 0.0000", "0.0000 -3.7775 0.0000", "1.8888 1.8888 4.7904"], "supercell_matrix": [[2, -1, 2], [1, -2, -2], [4, 1, 1]], "nearest_image_Å": 12.8}, "run_times": ["a rough start in PBEsol or PBEsol+U, an HSE06 relaxation, and the couplings in HSE06 and then in the three other methods, in VASP (162 atoms): 8,294 s on 16 vCPUs (AMD EPYC)."]}